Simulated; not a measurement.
{"formula": "EuBr2", "space_group": "P-3m1", "property": "refractive index and optical absorption", "method": {"name": "r²SCAN+rVV10 by independent particles, moved to HSE06's gap, without excitons, local fields, phonons or spin–orbit coupling", "program": "dft", "known_error": "We have no test on magnets, and in our tests on 54 other crystals with direct gaps over 1.2 eV, it missed the refractive index measured below the gap by 3% on average."}, "notes": ["The onsets share the error of HSE06's gap. In our tests on three rock-salt chalcogenides of divalent europium, HSE06's gap was 1 to 1.5 eV narrower than the measured one, and we have no test on its other compounds.", "The remaining notes are on the crystal's structure and ground state.", "r²SCAN can make the volume of a compound of divalent Eu 5% too small.", "Going by its formulas, the lowest mixture of competing phases holds more trivalent Eu than the crystal does. r²SCAN binds that ion too weakly, and so puts the crystal too low against that mixture, by up to about 40 meV per atom.", "r²SCAN puts europium's filled 4f states too high, so the real gap may be much wider than r²SCAN's.", "r²SCAN+rVV10 can choose the wrong magnetic order, or give one to a crystal that really has none."], "caution": "Some of these results are doubtful; see the notes after them.", "structure": {"cell": {"a": 4.444, "c": 6.197}, "sites": [["Eu", "1a", 0, 0, 0], ["Br", "2d", "1/3", "2/3", 0.2563]], "relaxed_in": "r²SCAN+rVV10", "starting_structure": "a calculated one from the Open Quantum Materials Database"}, "values": {"refractive_index_at_long_wavelengths": 1.79, "electronic_permittivity": 3.2, "refractive_index_at_589_nm": 1.84, "refractive_index_at_589_nm_by_polarisation": {"across c": 1.88, "along c": 1.76}, "birefringence_at_long_wavelengths": 0.089, "birefringence_at_589_nm": 0.116, "abbe_number": 18, "onset_of_direct_absorption_at_1_per_μm_eV": 3.29, "onset_above_band_gap_eV": 0.11, "onset_of_direct_absorption_at_10_per_μm_eV": 3.54, "direct_absorption_at_589_nm_per_μm": 0, "efficiency_of_an_ideal_solar_cell_0.5_μm_thick_by_direct_absorption_percent": 2.2}, "ground_state": {"method": "r²SCAN+rVV10", "program": "dft", "energy_above_hull_meV_per_atom": 64, "magnetic_order": "ferromagnetic", "kind_of_order_is_decided_in_this_method": false}, "notes_on_the_results": {"notes": ["Every transition is moved up by 2.18 eV, which makes the least direct gap 3.29 eV, as in HSE06. The band gap in HSE06 is 3.18 eV, and without phonons nothing is absorbed between the two.", "The transition across r²SCAN+rVV10's least direct gap, at M, is weak: its Kane energy 2|p|²/m is 0.23 eV, as a mean over polarisations (0.32 across c and 0.04 along c). That is summed over the 2 transitions within about 0.03 eV of the lowest. No transition at that point up to 3.0 eV higher has a mean Kane energy of 1 eV.", "The polarisations' onsets lie close together: their spread, from where one reaches 1 per μm to where all do, is 0.07 eV.", "Up to 10 eV, the mean ε₂, smoothed by 0.1 eV, has peaks of 1.4 at 3.8 eV and 0.57 at 6.5 eV.", "Sunlight (AM1.5G) offers 1.1 mA/cm² above the band gap of 3.18 eV, of which a film 500 nm thick on a mirror, with no reflection at its front, absorbs 0.8 by direct transitions. With only the radiative loss of a perfect absorber with that gap, a film's efficiency would be 2.2%. That is as uncertain as the absorption near the edge.", "The shift exceeds the gap that it corrects, so the strength of the absorption near the edge is uncertain. Where that absorption is strong, the index is uncertain too, even at long wavelengths. In a magnet one shift for all transitions is crude, and those within an ion's own shell, which colour many such crystals, are missing. Local fields would lower the index and the absorption most for light polarised perpendicular to its layers. In our tests on four layered semiconductors, that index less the one within the layers was 0.2 to 0.6 too high, so a large birefringence may be half the real one, and a small one many times too small or of the wrong sign. r²SCAN+rVV10 misplaces the f levels of Eu, so the transitions from or to them are unreliable.", "The remaining notes are on the crystal's structure and ground state.", "The crystal lies 64 meV per atom above another structure of this formula, one from the Materials Project in space group P4/n.", "The magnetic order is undecided, since the lowest states are too close to rank with confidence.", "The gap depends on the order: in r²SCAN+rVV10 and on the same k-points, another state, with opposed spins and no net moment, has a gap that is 0.14 eV wider."]}, "run_times": {"this_property": ["HSE06 single point with band energies (3 atoms, 100 k-points, bands at 4 k-points, spin-polarised): 21 s on 16 vCPUs (Intel Xeon).", "r²SCAN+rVV10 single point with independent-particle optics (3 atoms, 576 k-points, 50 bands, k·p interpolation between the k-points, spin-polarised): 66 s on 4 vCPUs (Intel Xeon).", "r²SCAN+rVV10 single point with independent-particle optics (3 atoms, 576 k-points, 1 k-point for the optics, 18 empty bands, spin-polarised): 51 s on 4 vCPUs (Intel Xeon).", "Together these used 13 vCPU-minutes."]}}